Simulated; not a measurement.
{"formula": "C6H10N8O12Sr", "space_group": "C2/c", "property": "spin–orbit splittings at the band edges", "method": {"name": "r²SCAN with spin–orbit coupling", "program": "dft", "known_error": "In our tests on 11 semiconductors with no atom heavier than tellurium, r²SCAN's split-off energies were typically 5% under the measured ones (in Carrier and Wei, arXiv:cond-mat/0403409), while its gaps are usually too narrow, and its spin splittings have had only one test against measurement (Sakano et al., arXiv:1205.3005)."}, "notes": ["The bands, and so the gap, were made self-consistent with spin–orbit coupling, with no atom moved.", "The crystal has an inversion, which with time reversal keeps every level twofold, so no band's spins are split.", "Coordinates of k are in the reciprocal axes of the conventional cell.", "The remaining notes are on the crystal's structure and ground state.", "The gap in r²SCAN+rVV10 is typically 20 to 30% too narrow, by our tests."], "values": {"r²SCAN_gap_without_the_coupling_eV": 2.23, "r²SCAN_gap_with_the_coupling_eV": 2.23, "valence_top_at": "Γ", "conduction_bottom_at": "zone-boundary point k = (1, 0, 0)", "valence_spin_splitting_meV": 0, "valence_spin_splitting_coefficient_α_eV_Å": 0, "conduction_spin_splitting_meV": 0, "conduction_spin_splitting_coefficient_α_eV_Å": 0}, "structure": {"cell": {"a": 16.761, "b": 6.14, "c": 14.972, "beta": 111.25}, "sites": [["Sr", "4e", 0, 0.1648, 0.25], ["C", "8f", 0.2034, 0.0231, 0.4473], ["C", "8f", 0.2034, 0.4345, 0.105], ["C", "8f", 0.22, 0.0356, 0.8166], ["O", "8f", 0.0385, 0.1692, 0.6635], ["O", "8f", 0.0652, 0.3303, 0.0297], ["O", "8f", 0.0805, 0.4773, 0.8387], ["O", "8f", 0.0868, 0.1356, 0.4791], ["O", "8f", 0.1174, 0.3382, 0.1856], ["O", "8f", 0.2033, 0.0544, 0.5985], ["N", "8f", 0.1234, 0.3647, 0.1058], ["N", "8f", 0.1602, 0.0225, 0.3518], ["N", "8f", 0.1619, 0.074, 0.5121], ["N", "8f", 0.2142, 0.4709, 0.0216], ["H", "8f", -0.0067, 0.2799, 0.6506], ["H", "8f", 0.047, 0.1507, 0.6033], ["H", "8f", 0.1038, 0.4096, 0.795], ["H", "8f", 0.1277, 0.4786, 0.9016], ["H", "8f", 0.207, 0.0558, 0.7412]], "relaxed_in": "r²SCAN+rVV10", "starting_structure": "a measured one from the Crystallography Open Database"}, "ground_state": {"method": "r²SCAN+rVV10", "program": "dft", "energy_above_hull_meV_per_atom": 471, "magnetic_order": "none"}, "notes_on_the_results": {"notes": ["Without the coupling, neither edge is a threefold level that lies clear of the other bands, so no split-off energy is given.", "The remaining notes are on the crystal's structure and ground state.", "Its volume ends 6% smaller than in the measured structure from which it began. The calculation leaves out thermal and zero-point expansion."]}, "run_times": {"this_property": ["r²SCAN single point, 2 runs (74 atoms): 11 s (25 k-points) and 22 s (72 k-points) on 16 vCPUs (AMD EPYC).", "r²SCAN single point with band energies, 2 runs (74 atoms, 25 k-points): 17 s (bands at 12 k-points) and 30 s (bands at 52 k-points) on 16 vCPUs (AMD EPYC).", "r²SCAN+SOC single point with band energies (74 atoms, 25 k-points, with a search for the band edges over many further k-points): 47 s on 16 vCPUs (AMD EPYC).", "Together these used 34 vCPU-minutes."]}}